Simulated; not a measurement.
{"formula": "Sr2Ca3P4", "space_group": "P2_1/c", "property": "band gap under pressure", "method": {"name": "r²SCAN, from cells of slightly less and more volume with the shape and atoms relaxed, at 0 K", "program": "dft", "known_error": "In our tests of r²SCAN on nine mostly stiff crystals without moments, the gap's dE/d ln V was on average 1.0 eV from the measured one and its dE/dP 7 meV per GPa, though a soft crystal's error per GPa can be many times that."}, "notes": ["The remaining notes are on the crystal's structure and ground state.", "The gap in r²SCAN is typically 20 to 30% too narrow, by our tests."], "values": {"gap_slope_with_pressure_meV_per_GPa": -33.2, "gap_slope_with_log_volume_eV": 1.69, "least_direct_gap_slope_with_log_volume_eV": 1.82, "hydrostatic_bulk_modulus_GPa": 50.8}, "structure": {"cell": {"a": 8.281, "b": 7.725, "c": 7.675, "beta": 113.98}, "sites": [["Sr", "4e", 0.3084, 0.1805, 0.4505], ["Ca", "2a", 0, 0, 0], ["Ca", "4e", 0.2844, 0.6518, 0.2859], ["P", "4e", 0.0054, 0.106, 0.6074], ["P", "4e", 0.3939, 0.5364, 0.6762]], "relaxed_in": "r²SCAN", "starting_structure": "a guess, made by putting other elements into another crystal's structure, and relaxing or resizing it with learned potentials"}, "ground_state": {"method": "r²SCAN", "program": "dft", "energy_above_hull_meV_per_atom": 0, "band_gap_eV": 1.11, "magnetic_order": "none"}, "notes_on_the_results": {"notes": ["With 2% less and more volume (steps of 0.02 in ln V), and the shape and atoms relaxed, the pressure changes by +1.06 and −0.98 GPa, which is a bulk modulus of 50.8 GPa. Each 1% of volume changes a by 0.42%, b by 0.33% and c by 0.32%, and the angles too.", "The r²SCAN gap changes by −35 meV when squeezed and by +33 meV when stretched, so dE/d ln V is 1.69 eV and dE/dP is −33.2 meV per GPa.", "The least direct gap changes by −38 meV when squeezed and by +35 meV when stretched, so its dE/d ln V is 1.82 eV and its dE/dP is −35.8 meV per GPa."]}, "run_times": {"this_property": ["r²SCAN relaxation in a fixed cell, 7 runs (18 atoms, 90 k-points): from 13 s (3 steps) to 38 s (4 steps) on 16 vCPUs (Intel Xeon), summing to 3.4 min.", "r²SCAN single point with band energies, 3 runs (18 atoms, 3×3×3 k-mesh): from 13 s (bands at 40 k-points) to 14 s (bands at 36 k-points) on 16 vCPUs (Intel Xeon), summing to 41 s.", "Together these used 65 vCPU-minutes."]}}